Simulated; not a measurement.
{"formula": "Li3YBr6", "space_group": "C2", "property": "refractive index and optical absorption", "method": {"name": "r²SCAN+rVV10 by independent particles, moved to HSE06's gap, without excitons, local fields, phonons or spin–orbit coupling", "program": "dft", "known_error": "In our tests on 54 crystals with direct gaps over 1.2 eV, it missed the refractive index measured below the gap by 3% on average, while Abbe numbers were about a quarter too high, and absorption near the edge was often only half the measured."}, "notes": ["The onsets rest on HSE06's gap, which is too narrow in such halides, and leave out excitons, which lower a real edge and so take back part of that error. In our tests on five, that gap lay from 1.5 eV under the measured edge of absorption to 0.3 above it.", "Coordinates of k are in the reciprocal axes of the conventional cell.", "The remaining notes are on the crystal's structure and ground state.", "The gap of a halide in r²SCAN+rVV10 is typically 25 to 35% too narrow, by our tests."], "caution": "Some of these results are doubtful; see the notes after them.", "values": {"refractive_index_at_long_wavelengths": 1.84, "electronic_permittivity": 3.4, "refractive_index_at_589_nm": 1.88, "refractive_index_at_589_nm_by_polarisation": {"nearly perpendicular to the ab plane": 1.87, "at 3° from a": 1.88, "along b": 1.89}, "birefringence_at_long_wavelengths": 0.017, "birefringence_at_589_nm": 0.018, "abbe_number": 33, "onset_of_direct_absorption_at_1_per_μm_eV": 5.58, "onset_above_band_gap_eV": 0.25, "onset_of_direct_absorption_at_10_per_μm_eV": 5.75, "direct_absorption_at_589_nm_per_μm": 0, "efficiency_of_an_ideal_solar_cell_0.5_μm_thick_by_direct_absorption_percent": 0.0}, "structure": {"cell": {"a": 6.816, "b": 11.812, "c": 6.762, "beta": 109.89}, "sites": [["Li", "2a", 0, 0, 0], ["Li", "2a", 0, 0.3388, 0], ["Li", "2b", 0, 0.5043, 0.5], ["Y", "2a", 0, 0.6692, 0], ["Br", "4c", 0.2425, 0.4991, 0.2527], ["Br", "4c", 0.2447, 0.1624, 0.2453], ["Br", "4c", 0.2462, 0.3394, 0.7599]], "relaxed_in": "r²SCAN+rVV10", "starting_structure": "a guess, made by putting other elements into another crystal's structure, and relaxing or resizing it with learned potentials"}, "ground_state": {"method": "r²SCAN+rVV10", "program": "dft", "energy_above_hull_meV_per_atom": 3, "magnetic_order": "none"}, "notes_on_the_results": {"notes": ["Every transition is moved up by 0.76 eV, which makes the least direct gap 5.40 eV, as in HSE06. The band gap in HSE06 is 5.33 eV, and without phonons nothing is absorbed between the two.", "The transition across r²SCAN+rVV10's least direct gap, at the zone-boundary point k = (0, 1, 0), is forbidden or nearly so: its Kane energy 2|p|²/m is under 0.01 eV. The first transition at that point whose mean Kane energy is 1 eV or more lies 0.90 eV higher.", "Some polarisation reaches 1 per μm at 5.48 eV, and at 5.63 eV all of them do, a spread of 0.14 eV. The first polarisation lies at 48° from a and the last along b, 90° apart.", "Up to 12 eV, the mean ε₂, smoothed by 0.1 eV, has peaks of 4.5 at 6.4 eV, 5.6 at 8.1 eV, 5.3 at 9.6 eV and 4.9 at 11.5 eV.", "Spin–orbit coupling, which is left out, narrows the least direct gap by 0.05 eV, and may move the onsets by as much."]}, "run_times": {"this_property": ["HSE06 single point with band energies (10 atoms, 3×3×3 k-mesh, bands at 6 k-points): 14 s on 16 vCPUs (Intel Xeon).", "r²SCAN+rVV10 single point with independent-particle optics (10 atoms, 4×4×4 k-mesh, 83 bands, k·p interpolation between the k-points): 85 s on 4 vCPUs (Intel Xeon).", "r²SCAN+rVV10 single point with independent-particle optics (10 atoms, 4×4×4 k-mesh, 1 k-point for the optics, 32 empty bands): 37 s on 4 vCPUs (Intel Xeon).", "Together these used 12 vCPU-minutes."]}}